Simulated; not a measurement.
{"formula": "SrMgAgSn2", "space_group": "I-4m2", "property": "relaxed structure and formation energy", "method": {"name": "r²SCAN", "program": "dft", "known_error": "On alloys and other crystals with few anions or none in our tests, it missed measured formation enthalpies by 0.05 eV per atom and volumes by 1.5% on average. Its competing phases and elements may have used one too. Put on one zero, their energies agreed within 0.13 meV per atom in nine of ten, but about one magnetic run in fifty ended in another state."}, "notes": ["A learned potential took the relaxation's first steps, and DFT finished it. No distortion of lower symmetry was looked for, except any that an order of spins or orbitals brings, so the crystal may be unstable against one.", "The values with spin–orbit coupling rest on a further run, with no atom moved. All the others leave it out.", "The hull is built from a list of measured and predicted phases of these elements, in the same method. Most of those were relaxed by a learned potential and then loosely by DFT, which in a few left the potential's cell as it was.", "In our tests the cohesive energies of 22 transition metals missed by 0.4 eV per atom on average, and a compound carries its elements' errors in proportion.", "The states at the Fermi level are averaged over about 0.1 eV.", "The formation energy is relative to fcc Sr (ferromagnetic in r²SCAN, unlike the real metal; the moments lower that metal by about 8 meV per Sr atom), hcp Mg, fcc Ag and grey Sn.", "Our list of phases has no other structure of this formula, so none was compared.", "r²SCAN puts grey tin, the reference for Sn, about 0.1 eV per atom too far below white tin, the metal (against the real difference in Mehl et al., arXiv:2010.07168). So a metal's formation energy can be about 0.1 eV too high for each Sn atom, as our fit to measured intermetallics also finds, with a wide scatter. That changes its energy above the hull only where elemental Sn is a competing phase."], "values": {"formation_energy_eV_per_atom": -0.467, "energy_above_hull_meV_per_atom": 0, "cohesive_energy_eV_per_atom": 3.05, "band_gap_eV": 0.0, "states_at_fermi_level_per_eV_per_atom": 0.22, "unenhanced_sommerfeld_coefficient_mJ_per_K2_per_mol_of_atoms": 0.52, "density_g_per_cm3": 5.72, "volume_Å3_per_atom": 26.55, "magnetic_order": "none", "formation_energy_with_spin_orbit_eV_per_atom": -0.469, "band_gap_with_spin_orbit_eV": 0.0, "states_at_fermi_level_with_spin_orbit_per_eV_per_atom": 0.22, "dimensions_of_bonding": 3, "is_polar": false, "nearest_neighbours_Å": {"Sn–Sn": 2.83, "Ag–Sn": 2.85, "Mg–Sn": 2.85, "Sr–Sn": 3.58}, "neighbours": {"Sr": "8 Sn at 3.58 Å, 4 Mg at 3.85 Å and 4 Ag at 3.85 Å", "Mg": "4 Sn at 2.85 Å, 4 Ag at 3.29 Å and 4 Sr at 3.85 Å", "Ag": "4 Sn at 2.85 Å, 4 Mg at 3.29 Å and 4 Sr at 3.85 Å", "Sn": "1 Sn at 2.83 Å, 2 Mg at 2.85 Å, 2 Ag at 2.85 Å and 4 Sr at 3.58 Å"}, "lowest_mixture_of_other_formulas": [{"formula": "SrMg2Ag2Sn2", "space_group": "R-3m", "share_of_atoms": 0.7, "formation_energy_eV_per_atom": -0.385, "structure_is_from": "Alexandria"}, {"formula": "SrSn2", "space_group": "P6_3mc", "share_of_atoms": 0.3, "formation_energy_eV_per_atom": -0.604, "structure_is_by_analogy": true}], "energy_above_that_mixture_meV_per_atom": -17}, "structure": {"cell": {"a": 4.648, "c": 12.288}, "sites": [["Sr", "2a", 0, 0, 0], ["Mg", "2c", 0, 0.5, 0.25], ["Ag", "2d", 0, 0.5, 0.75], ["Sn", "4e", 0, 0, 0.3848]], "relaxed_in": "r²SCAN", "before_relaxation": {"source": "a calculated one from the Open Quantum Materials Database", "space_group": "I-4m2", "cell": {"a": 4.663, "c": 12.215}, "sites": [["Sr", "2a", 0, 0, 0], ["Mg", "2c", 0, 0.5, 0.25], ["Ag", "2d", 0, 0.5, 0.75], ["Sn", "4e", 0, 0, 0.3846]]}}, "notes_on_the_results": {"notes": ["The relaxed crystal is itself among the listed phases, one from OQMD.", "No moments survive from a start with parallel spins."]}, "run_times": {"relaxation_and_ground_state": ["The learned potential PET-MAD, first guess at the structure, which DFT may not use (5 atoms): 12 s on 4 vCPUs (AMD EPYC).", "r²SCAN single point, 4 runs (5 atoms): from 6 s (243 k-points, light settings) to 15 s (800 k-points) on 4 vCPUs (AMD EPYC), summing to 39 s.", "r²SCAN relaxation (5 atoms, 288 k-points, 5 steps): 14 s on 4 vCPUs (AMD EPYC).", "r²SCAN relaxation (5 atoms, 800 k-points, 3 steps): 9 s on 16 vCPUs (AMD EPYC).", "r²SCAN single point with band energies (5 atoms, 400 k-points, bands at 153 k-points): 25 s on 4 vCPUs (AMD EPYC).", "r²SCAN single point with density of states (5 atoms, 147 k-points, 1,176-point k-mesh for the density of states): 16 s on 4 vCPUs (AMD EPYC).", "r²SCAN+SOC single point with density of states (5 atoms, 147 k-points, 1,176-point k-mesh for the density of states): 20 s on 16 vCPUs (AMD EPYC).", "Together these used 15 vCPU-minutes."]}}